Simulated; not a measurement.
{"formula": "K2Sr2TeO6", "space_group": "C2/m", "property": "spin–orbit splittings at the band edges", "method": {"name": "r²SCAN with spin–orbit coupling", "program": "dft", "known_error": "In our tests on 11 semiconductors with no atom heavier than tellurium, r²SCAN's split-off energies were typically 5% under the measured ones (in Carrier and Wei, arXiv:cond-mat/0403409), while its gaps are usually too narrow, and its spin splittings have had only one test against measurement (Sakano et al., arXiv:1205.3005)."}, "notes": ["The bands, and so the gap, were made self-consistent with spin–orbit coupling, with no atom moved.", "The crystal has an inversion, which with time reversal keeps every level twofold, so no band's spins are split.", "Coordinates of k are in the reciprocal axes of the conventional cell.", "The remaining notes are on the crystal's structure and ground state.", "The gap in r²SCAN is typically 20 to 30% too narrow, by our tests."], "values": {"r²SCAN_gap_without_the_coupling_eV": 2.95, "r²SCAN_gap_with_the_coupling_eV": 2.95, "valence_top_at": "zone-boundary point k = (0, 1, 0)", "conduction_bottom_at": "Γ", "valence_spin_splitting_meV": 0, "valence_spin_splitting_coefficient_α_eV_Å": 0, "conduction_spin_splitting_meV": 0, "conduction_spin_splitting_coefficient_α_eV_Å": 0}, "structure": {"cell": {"a": 6.191, "b": 10.332, "c": 6.528, "beta": 106.25}, "sites": [["K", "4g", 0, 0.1625, 0], ["Sr", "4h", 0, 0.3378, 0.5], ["Te", "2c", 0, 0, 0.5], ["O", "4i", 0.2038, 0, 0.3191], ["O", "8j", 0.1842, 0.1369, 0.6732]], "relaxed_in": "r²SCAN", "starting_structure": "a calculated one from the Alexandria database"}, "ground_state": {"method": "r²SCAN", "program": "dft", "energy_above_hull_meV_per_atom": 43, "magnetic_order": "none"}, "notes_on_the_results": {"notes": ["Without the coupling, neither edge is a threefold level that lies clear of the other bands, so no split-off energy is given."]}, "run_times": {"this_property": ["r²SCAN+SOC single point with band energies (11 atoms, 48 k-points, with a search for the band edges over many further k-points): 10 s on 16 vCPUs (Intel Xeon)."]}}